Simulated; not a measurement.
{"step": "MoO2Br2* → MoO2Br* + Br*", "covered_by": "H*, 12 in the cell, or 10.7 a nm²", "face": "Mo(110)", "about": "Part of a network of reactions for the thermal atomic layer deposition of Mo on itself. The slab was cut from the crystal at rev-vdW-DF2's lattice (a = 3.149 Å), and is 6.7 Å thick, with its lowest 50% of atoms held. In rev-vdW-DF2's tests of this slab with Cl, CO and an adatom, a finer k-mesh than the energies' moved an energy of adsorption by up to 0.03 eV (1.5%), a wider cell (where the site was the same) by 0.02 eV (0.8%), and more held layers by 0.02 eV (0.9%), where the percentages are of those energies' mean size. ", "method": "Plane-wave PAW DFT in our DFT code. rev-vdW-DF2 made the structures and vibrations, from starts that learned potentials proposed, and r²SCAN+rVV10, optB88-vdW and RPBE are single points on those structures. optB88-vdW is close kin to rev-vdW-DF2, so their agreement shows little. RPBE has no dispersion, so it binds large fragments too weakly, to the slab and to each other. A star marks what is adsorbed. Energies are electronic, with no zero-point energy unless they say so. PET-MAD ran with D3 dispersion. The slab is Mo64, with its lowest 32 atoms held, in a cell of 1.12 nm² by 25 Å, with a dipole correction. Its k-mesh is 2×2 shifted for structures and 3×3 for energies, which are extrapolated from a Gaussian smearing of 0.2 eV. Each energy had a search for lower electronic states. rev-vdW-DF2's also tested for a magnet, and the other methods have spin only where it found one. In a bond or a structure the slab's atoms are marked (s) and the layer's (l), and z is from the slab's highest atom under the layer alone. Atoms count as bonded within 1.22 times the sum of their covalent radii plus 0.1 Å, and hollows of different stacking aren't told apart. Wavenumbers are with the slab held still, so by the reduced mass the stretch of a bond to one of its atoms is too low, by up to about half where that atom is much the lighter. The layer is held still too, so the stretch of a heavy atom's bond to one of its light atoms can be several times too low. The layer's copies are spectators, and whatever the equation names is added to them. Every structure has that same count, which stay whole on the slab but are arranged anew, and its energy is taken against the layer alone, as its own search arranged it, which needn't be the lowest way. What is added can squeeze the spectators into the rest of a small cell, which can cost more than on a wide face at this coverage. Only a metal atom that is added, bare or in a complex, may bond to spectators, and not if one of its ligands is their like. Any other bond to one counts as another species, and so as another step. Whether such a layer would form, or last at a process's temperature, isn't tested here. Each reactant and product is at its lowest found, in a cell of its own with the whole layer. But MoO2Br2* was sought by landing the free molecule, so a lower form may lie behind a barrier. A path may pass through such a form, and the values still count from the given one.", "the_layer_alone_in_rev-vdW-DF2": {"copies_by_their_bonds": {"H to 3 Mo": 12}}, "search": "The learned potential PET-MAD began 18 scans and 40 guesses with the bonds half made, tried tops in 64 further arrangements of the spectators, and refined the lowest. DFT tried 3 of its lowest paths, and a lower one may exist. Moves between sites, of the spectators too, are taken to be faster than the step.", "known_errors": ["Against 15 barriers of small molecules on Ru, Rh, Ir and NiAl, derived from measurements (three are those of functionals that match molecular beams, one of them RPBE), the mean absolute error was 0.41 eV (46% of the mean size) in rev-vdW-DF2, 0.50 (55%) in r²SCAN+rVV10, 0.35 (39%) in optB88-vdW and 0.16 (18%) in RPBE. On average rev-vdW-DF2 put the 7 from the gas 0.56 eV (77%) too low, the 5 splittings on the surface 0.29 eV (31%) too low and the 3 recombinations 0.28 eV (22%) too high. In rev-vdW-DF2, 29 differences between them of over 0.2 eV (0.87 on average) were 58% off, and 86% had the right sign. So rev-vdW-DF2 missed our pass mark (0.2 eV and 25%, with differences under 50% off and 85% right in sign). RPBE met it. Trends between faces are barely tested. No measured case had a halogen, a precursor or a large ligand, or was on Mo or a silicide.", "In all 26 whole reactions that were checked against tabulated enthalpies (of metal halides, carbonyls and RuO₄), all four methods put the way from the gaseous precursor to the film too far uphill, by a mean 1.6 to 1.9 eV a molecule (47% to 57% of the mean size). Their spread doesn't show this error, and how it's shared among the steps is unknown.", "That check is of clean faces. Among spectators only two values were checked, water's binding among O on Ru and CO's barrier to burning among O on Rh (with 0.44 of a layer, against the measured 0.5), and the mean absolute error was 0.18 eV (20% of the mean size) in rev-vdW-DF2, 0.33 (37%) in r²SCAN+rVV10, 0.18 (21%) in optB88-vdW and 0.27 (30%) in RPBE. These are too few for a pass.", "A lower arrangement may exist. A fragment that is no step's reactant has seldom had such a start.", "Of 161 random states and tops on covered faces, a search twice as long from another seed found one lower by over 0.1 eV for 29 (18%), by 1.12 eV at most, and only a higher one for 25. It found one for 1 of the 2 that had none.", "In 14 random cases with no spin in the narrower cells, VASP's r²SCAN+rVV10 gave the saddles' heights over their two ends within 0.008 eV of this program's on average (1.0% of their mean size), and 0.04 eV at worst."], "outcome": "The top is a saddle that was converged on DFT's forces, with a negative curvature along its mode. DFT relaxations from its two sides gave the structures before and after it. Those could stop at 0.05 eV/Å, so either may be a shelf and no true minimum.", "top_above_the_reactants_eV": {"covered": {"rev-vdW-DF2": 0.21, "r²SCAN+rVV10": 0.22, "optB88-vdW": 0.21, "RPBE": 0.15, "range": "0.07 eV, 35% of their mean size (0.01 eV without RPBE)"}, "clean": {"rev-vdW-DF2": 0.26, "r²SCAN+rVV10": 0.3, "optB88-vdW": 0.25, "RPBE": 0.23}}, "top_above_the_free_molecule_eV": {"covered": {"rev-vdW-DF2": -4.16, "r²SCAN+rVV10": -4.71, "optB88-vdW": -4.12, "RPBE": -2.18, "range": "2.53 eV, 67% of their mean size (0.59 eV without RPBE)", "signs": "agree"}, "clean": {"rev-vdW-DF2": -5.18, "r²SCAN+rVV10": -5.75, "optB88-vdW": -5.12, "RPBE": -3.07}}, "rise_of_the_top_from_the_clean_face_eV": {"rev-vdW-DF2": 1.02, "r²SCAN+rVV10": 1.04, "optB88-vdW": 1.0, "RPBE": 0.88, "range": "0.16 eV, 16% of their mean size (0.04 eV without RPBE)", "signs": "agree"}, "entrance": "PET-MAD pressed the molecule through the layer onto the slab and lifted it off in several ways, and DFT relaxed only the highest point of the lowest one or two, with the height of its centre held and springs that keep its bonds from stretching far, which can raise it. A point whose layer then moved by over 0.8 Å is passed over, so the easiest way in may be lower. It lay 3.1 Å from the slab, and at -0.43 eV against the free molecule in rev-vdW-DF2. So no clear barrier over the gas was seen, but the potential may hide one further in.", "rates": {"about": "By transition-state theory, at kT/h over the highest in free energy of the top and the two sides, with no tunnelling, diffusion or count of equivalent paths. Where two fragments meet, a constant is per site, and is to be multiplied by both coverages. The adsorbate's atoms vibrate harmonically on a rigid slab, with imaginary modes and those under 50 cm⁻¹ raised to that, which understates the entropy of what is loosely bound. They leave out the layer's own vibrations and the entropy of its arrangements. The products apart have no energy here, so no rise to them is counted.", "°C": [200, 300, 400], "forward": {"rev-vdW-DF2_zero_point_change_to_the_top_eV": -0.01, "rev-vdW-DF2_prefactor_over_the_top_at_300_°C_per_s": "4.9e+12", "log10_rate_constant_per_s": {"rev-vdW-DF2": [10.5, 10.9, 11.2], "r²SCAN+rVV10": [10.4, 10.9, 11.1], "optB88-vdW": [10.6, 11.0, 11.2], "RPBE": [11.2, 11.5, 11.7], "range": [0.8, 0.6, 0.6], "range_without_RPBE": [0.2, 0.1, 0.1]}}, "from_the_gas": {"about": "Of an ideal gas that is trapped at every collision, and then either leaves or takes this step, on 15 sites a nm². It assumes a free way to where the path begins, which may be a ready hole in the layer, so the real chance may be orders of magnitude lower.", "collisions_per_site_and_s_at_10_Pa": [4800.0, 4300.0, 4000.0], "log10_chance_per_collision_if_the_way_in_is_free": {"rev-vdW-DF2": [0.0, 0.0, 0.0], "r²SCAN+rVV10": [0.0, 0.0, 0.0], "optB88-vdW": [0.0, 0.0, 0.0], "RPBE": [0.0, 0.0, 0.0], "range": [0.0, 0.0, 0.0], "range_without_RPBE": [0.0, 0.0, 0.0]}}}, "in_rev-vdW-DF2": {"apart": {"MoO2Br2*": "Mo to 4 Mo; Br to 2 Mo; O to 2 Mo; O to 3 Mo"}, "along_the_path": {"before": {"eV_against_the_top_on_the_structures_mesh": -0.2, "parting_Mo1–Br2_Å": 2.81, "bonded": "Mo to 4 Mo; Br to 2 Mo; O to 2 Mo; O to 3 Mo"}, "top": {"eV_against_the_top_on_the_structures_mesh": 0.0, "parting_Mo1–Br2_Å": 3.35, "bonded": "Mo to 4 Mo; Br to 3 Mo; O to 1 Mo; O to 3 Mo"}, "after": {"eV_against_the_top_on_the_structures_mesh": -0.11, "parting_Mo1–Br2_Å": 3.84, "bonded": "Mo to 4 Mo; Br to 3 Mo; O to 1 Mo; O to 3 Mo"}}, "at_the_top": {"bonds_to_the_slab_Å": {"Mo1–Mo(s)": [2.54, 2.73, 2.86, 3.26], "Br2–Mo(s)": [2.64, 2.7, 2.82], "O4–Mo(s)": [2.06], "O5–Mo(s)": [2.04, 2.16, 2.3]}, "own_bonds_Å": {"Mo1–Br3": 2.43, "Mo1–O4": 1.83, "Mo1–O5": 2.06}, "bader_charge_e": -1.75, "bader_charges_e": {"Mo1": 1.21, "Br2": -0.44, "Br3": -0.46, "O4": -0.95, "O5": -1.1}, "work_function_eV": {"the_layer_alone": 4.84, "with_it": 4.99}, "wavenumbers_cm-1": "54i 40 42 80 89 116 150 158 182 283 345 364 392 506 659", "to_the_nearest_spectators_Å": ["O4–H(l) 2.34", "O4–H(l) 2.67", "O5–H(l) 2.75"], "structure_Å": "Mo1 0.00 0.00 2.07; Br2 2.79 -1.85 2.19; Br3 -0.71 -1.54 3.81; O4 -1.08 1.47 1.98; O5 1.76 0.83 1.37; Mo(s) 1.62 -0.87 0.04; Mo(s) 0.67 1.75 -0.09; Mo(s) -1.09 -0.96 -0.01; Mo(s) -2.01 1.72 0.16; Mo(s) 2.52 -3.42 0.01; Mo(s) 4.36 -0.95 0.03; Mo(s) 3.43 1.64 0.01; H(l) -1.63 3.57 1.12; H(l) -3.49 0.73 1.12; H(l) 1.11 3.48 1.10"}}, "doubts": ["Some of these results are doubtful; see the notes after them."], "notes_on_the_results": {"doubts": ["On PET-MAD 9 of 56 starts of MoO2Br2* broke up, so it may split where it reaches the slab, as most of those starts put it in a ready hole in the layer. Its state is only the lowest that stayed whole.", "On PET-MAD 97 of 112 starts of MoO2Br2* on the clean face broke up, so it may split as it lands. Its state is only the lowest that stayed whole."]}, "run_times": ["a search for a fragment's layers with the learned potential PET-MAD (90 atoms): 822 s on 16 vCPUs (AMD EPYC).", "anneals by molecular dynamics, and relaxations with a learned potential, and not DFT (76 atoms): 95 s on one shared H100.", "relaxations with a learned potential, and not DFT (76 atoms): 1 s on one shared H100.", "rev-vdW-DF2 relaxation of a slab in our DFT code, 5 runs (76 atoms): 32 to 87 s each on 16 vCPUs (AMD EPYC).", "rev-vdW-DF2 single point on a slab in our DFT code, with a search for lower electronic states, 4 runs (76 to 81 atoms): 19 to 508 s each on 16 vCPUs (AMD EPYC, Intel Xeon).", "a search for a fragment's poses with the learned potential PET-MAD (69 atoms): 492 s on 16 vCPUs (AMD EPYC).", "a search for a step's saddles with the learned potential PET-MAD, 2 runs (69 to 81 atoms): 241 to 1,141 s each on 16 vCPUs (AMD EPYC).", "a search for a fragment's poses among spectators with the learned potential PET-MAD (81 atoms): 533 s on 16 vCPUs (AMD EPYC).", "rev-vdW-DF2 search for a saddle and its ends in our DFT code, with the learned potential PET-MAD choosing the steps (81 atoms): 1,267 s on 16 vCPUs (AMD EPYC).", "r²SCAN+rVV10 single point on a slab in our DFT code, with a search for lower electronic states, 2 runs (76 to 81 atoms): 164 to 455 s each on 16 vCPUs (AMD EPYC, Intel Xeon).", "optB88-vdW single point on a slab in our DFT code, with a search for lower electronic states, 2 runs (76 to 81 atoms): 36 to 87 s each on 16 vCPUs (AMD EPYC).", "RPBE single point on a slab in our DFT code, with a search for lower electronic states, 2 runs (76 to 81 atoms): 33 to 39 s each on 16 vCPUs (AMD EPYC).", "rev-vdW-DF2 force constants of an adsorbate by finite differences in our DFT code (81 atoms): 408 s on 16 vCPUs (AMD EPYC)."]}